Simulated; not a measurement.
{"reaction": "[Sc(C₂O₄)(H₂O)₅]⁺ ⇌ [Sc(C₂O₄)(OH)(H₂O)₄] + H⁺", "what": "Loss of a proton from Sc(III) with 1 × oxalate, at a net charge of +1", "ligand": {"name": "oxalate", "as_a_neutral_molecule": "C₂H₂O₄", "SMILES_without_its_movable_protons,_and_with_its_donors_numbered": "[O-:1]C(=[O:2])C([O-:3])=[O:4]"}, "about": "An equilibrium in water at 25 °C and infinite dilution, of the sort that decides what wet etches, cleans and polishes dissolve and keep in solution. A complex here has one central atom, and is given in its lowest form found, with whatever number of bound waters that has. Ions and ligands are crossed to fill series, so many of these species would really precipitate, polymerise or react further, or form too slowly to be seen, and none of that is considered.", "series": ["Loss of a proton from M(III) with 1 × oxalate, at a net charge of +1", "Loss of a proton from Sc(III) with 1 × L, at a net charge of +1", "Loss of a proton from Sc(III) with n × oxalate, at a net charge of +3 − 2n", "Loss of a proton from Sc(III) with 1 × oxalate, at a net charge of q"], "method": {"solvent": "There are two models of the water, both inside a continuum. The fuller one gives each solute 12 explicit outer waters, beyond any that are bound to its centre. The other has no outer waters. The continuum has no hydrogen bonds, and hydrates small or highly charged ions too weakly, so without outer waters a reaction that neutralises charge is often too favourable by many powers of ten.", "structures": "The learned potential OrbMol-v2, with a cheap continuum and corrections from DFT, searched the number of bound waters, the donors, the protons' places, the shape and the conformation. The lowest forms were then relaxed in B3LYP-D4 by PySCF, in C-PCM water with SMD's radii, with def2-SVP on H to F, def2-TZVP on heavier atoms (less the main groups' f functions), and diffuse functions on N, chalcogens and halogens. They were ranked by their free energy in ωB97M-V, the main method, less 8 kJ/mol for each bound water, which is our estimate of its gain from outer waters. The lowest was given outer waters, as were any close second and any likely form with one or two more bound waters, which may last only among outer ones. The lowest of those was then taken, by that method and the potential's vibrations, or by DFT's own where those were in doubt. It's used in every method. The model with no outer waters uses the form from which that cluster was begun, which needn't be its own lowest. Except under its clusters, a species is described below as it is with no outer waters.", "outer_waters": "The learned potential searched about 250 arrangements of the outer waters on that form, and B3LYP-D4 relaxed the whole of the likeliest cluster in which the solute keeps its protons and ligands. Its vibrations are from one-sided differences of DFT's forces, less the potential's estimate of their anharmonic error. A solute X has the chemical potential of X(H₂O)₁₂, less that of (H₂O)₁₂ at a twelfth of the liquid's concentration. One minimum so stands for the liquid's many arrangements. Bound waters may come off as it relaxes, which leaves more than 12 outer ones, and those further ones are subtracted at water's own chemical potential. The solute's conformation isn't searched again among the waters, so it may keep an inner hydrogen bond that they would really open. A free ligand, or an ion with only water's ligands, usually has the mean of two or three independent searches. Any CCSD(T) value with outer waters is ωB97M-V's, plus what CCSD(T) changes in the reaction without them, in which each proton is for this counted as H₃O⁺ less H₂O. There is none if a species has another form among the waters.", "free_energies": "All methods share the terms for nuclear motion: a rigid rotor with B3LYP-D4's unscaled harmonic vibrations, from differences of its forces, with Grimme's free-rotor entropy for modes under about 100 cm⁻¹. Small imaginary wavenumbers, which waters' nearly free turns often give, count as real. The terms include the spin's multiplicity and the symmetry number, which for a complex and its clusters is that of its donors on the nearest ideal polyhedron, halved if it's chiral and its ligand isn't. A linear complex has the whole molecule's, if that is larger. Other forms, conformers and orbital degeneracy aren't counted. Solutes are at 1 mol/L, and water is the pure liquid.", "energies": "Final energies are single points by PySCF, in the def2-TZVPD basis with density fitting, in SMD's continuum of water at 25 °C, with SMD18's radii for Br and I and at least 2 Å for each metal. Elements past Kr have def2's scalar-relativistic core potentials, and there is no other relativity, no spin–orbit coupling and no counterpoise correction. The second continuum is C-PCM, with 1.2 times the van der Waals radii (1.32 Å for H, and at least 2.4 Å for metals) and no surface tensions. The values in a vacuum are on the same structures. There most ions with two or more negative charges don't bind their last electrons, which only the basis holds in. CCSD(T) is a composite estimate of its basis limit in a vacuum, with ωB97M-V's solvation energy added: Hartree–Fock in quadruple zeta, MP2's correlation extrapolated from triple and quadruple zeta (both by PySCF), and Psi4's DLPNO-CCSD(T) less its local MP2 in triple zeta, with its normal cut-offs, but for a tight one on pairs and looser ones on triples. The bases are jun-cc-pV(n+d)Z for H, B to F and Al to Cl, cc-pwCVnZ for the d block, and aug-cc-pwCVnZ less its highest diffuse shell for the heavier p block, with core potentials from Cu on. The d block's outer cores and the heavier p block's d shells are correlated, and other cores are frozen. On 14 small reactions of ours, the local approximation was 0.014 eV (0.6% of their mean size) from canonical CCSD(T) on average, and at most 0.04 eV (3%), and bound every complex a little too weakly.", "water": "With outer waters, a water molecule's chemical potential is the step from (H₂O)₁₂ to (H₂O)₁₃, by the means of about 16 searches of each. Without them, it's that of one molecule in the continuum, at 55.34 mol/L.", "protons": "With outer waters, the proton's chemical potential is calculated, as the step from (H₂O)₁₂ to H⁺(H₂O)₁₂. Without them it isn't calculated: its hydration free energy is −1112.5 kJ/mol, which Tissandier and colleagues derived from measurements (as given by Kelly, Cramer and Truhlar, J. Phys. Chem. B 111, 408).", "properties": "Charges, spins and Wiberg's bond orders are of ωB97M-V's orbitals in SMD, in intrinsic atomic orbitals that are built on the free atoms' Hartree–Fock orbitals. The frontier levels are that calculation's too, where the lowest empty one is often a diffuse state, and the dipole is about the centre of mass.", "tests": "Of 464 species that were searched again with twice the starts, 13 came out over 14 kJ/mol lower with outer waters, which is 2.5 powers of ten in a constant, and 13 as much higher. The largest fall was 25 kJ/mol. Of 925 searches of outer waters on ions that had several, 1 ended over 25 kJ/mol above their middle one, or the lower of two. Such a stray is left out, but wouldn't be noticed in a complex with a ligand, which nearly always has only one. In 189 reactions with no outer waters, ωB97M-V/def2-QZVPPD was 2.9 kJ/mol from the main method on average (4.2% of their free energies' mean size). In 189 reactions with no outer waters, ωB97M-V by Psi4 was 0.9 kJ/mol from the main method on average (1.3% of their free energies' mean size).", "runs": "The runs below include those on rival forms, whose warnings needn't apply to the forms that are used."}, "results": [{"model": "with 12 outer waters", "equation": "[Sc(C₂O₄)(H₂O)₅]⁺ ⇌ [Sc(C₂O₄)(OH)(H₂O)₄] + H⁺", "known_error": "Against 183 pKa values of complexes and oxoacids that were measured, or follow from measured constants, ωB97M-V's values with 12 outer waters were 1.6 powers of ten off on average (26% of their mean size), with a mean error of −0.3. The other methods' average misses were: PBE0-D3(BJ) 2.2, r²SCAN-D4 2.6, CCSD(T) 2.1 (on 81). Between like-charged cases that differ only in the ion or the ligand, the 1548 changes were off by 55% of their measured mean size, and 90% of the 1221 of a power of ten or more had the right sign. Within one oxidation state, the 563 changes were off by 80% of their measured mean size, and 85% of the 362 of a power of ten or more had the right sign. The check of ωB97M-V, whose marks were 2 powers of ten, 50% and 85%, was missed. For the 50 with this case's charges, the mean error was −0.1, with a standard deviation of 2.5. For the 4 with this ion, the mean error was −0.2. Too few have this ligand to give an error for those.", "scatter": "Independent searches of one solute's outer waters scatter by about 6 kJ/mol, which here is a standard deviation of about 1.4 in the value.", "pKa": {"ωB97M-V": 6.7, "PBE0-D3(BJ)": 7.1, "r²SCAN-D4": 6.1, "CCSD(T)": 8.0}, "agreement": "The 4 methods agree in sign, and span 1.9, or 28% of ωB97M-V's value. They share the structures and the model of the water, whose errors aren't in that spread."}, {"model": "with no outer waters", "equation": "[Sc(C₂O₄)(H₂O)₅]⁺ ⇌ [Sc(C₂O₄)(OH)(H₂O)₄] + H⁺", "known_error": "Against 184 pKa values of complexes and oxoacids that were measured, or follow from measured constants, ωB97M-V's values with no outer waters were 3.7 powers of ten off on average (61% of their mean size), with a mean error of −1.6. The other methods' average misses were: PBE0-D3(BJ) 3.7, r²SCAN-D4 3.6, LC-ωPBE-D3(BJ) 3.8, CCSD(T) 4.3 (on 98). Between like-charged cases that differ only in the ion or the ligand, the 1583 changes were off by 91% of their measured mean size, and 87% of the 1256 of a power of ten or more had the right sign. Within one oxidation state, the 564 changes were off by 118% of their measured mean size, and 85% of the 363 of a power of ten or more had the right sign. The check of ωB97M-V, whose marks were 2 powers of ten, 50% and 85%, was missed. For the 50 with this case's charges, the mean error was −2.6, with a standard deviation of 3.1. For the 4 with this ion, the mean error was −1.9. Too few have this ligand to give an error for those.", "pKa": {"ωB97M-V": 2.5, "PBE0-D3(BJ)": 5.0, "r²SCAN-D4": 3.4, "LC-ωPBE-D3(BJ)": 5.3, "CCSD(T)": 5.4}, "agreement": "The 5 methods agree in sign, and span 2.9, or 116% of ωB97M-V's value. They share the structures and the model of the water, whose errors aren't in that spread.", "in_another_continuum": {"ωB97M-V in C-PCM": 0.1}}], "free_energy's_parts_kJ_per_mol": {"ωB97M-V energy in a vacuum": 988.4, "ωB97M-V SMD solvation": 193.4, "the protons' cited hydration": -1112.5, "B3LYP-D4 nuclear motion, with spin and symmetry": -55.1, "total with no outer waters": 14.2, "ωB97M-V change to the model with outer waters": 24.1, "total with 12 outer waters": 38.3}, "species": [{"species": "[Sc(C₂O₄)(H₂O)₅]⁺", "spin": "singlet", "coordination_number": 7, "shape": "capped trigonal prismatic", "opposite_each_other": ["H₂O and H₂O"], "bonds_to_the_centre": [{"donor": "carboxyl O of C₂O₄", "B3LYP-D4_lengths_Å": [2.112, 2.113], "ωB97M-V_bond_orders": [0.45, 0.45]}, {"donor": "H₂O", "B3LYP-D4_lengths_Å": [2.176, 2.184, 2.206, 2.218, 2.271], "ωB97M-V_bond_orders": [0.36, 0.35, 0.34, 0.33, 0.29]}], "ωB97M-V_charges_e": {"Sc": 1.47, "C₂O₄": -1.41, "H₂O, on average": 0.19}, "most_positive_proton": {"on": "O", "ωB97M-V_charge_e": 0.445, "B3LYP-D4_bond_length_Å": 0.971}, "ωB97M-V_levels_eV": {"highest filled": -9.988, "lowest empty": 0.405}, "ωB97M-V_dipole_D": 32.53, "ωB97M-V_SMD_solvation_energy_kJ_per_mol": -565.3, "CCSD_T1_diagnostic": 0.0163, "B3LYP-D4_zero_point_energy_kJ_per_mol": 390.6, "symmetry_number": 2, "searched": {"relaxations by the learned potential": 220, "constitutions ranked by DFT": 32, "forms that DFT began to relax": 9}, "other_forms": [{"form": "[Sc(C₂O₄)(H₂O)₆]⁺", "spin": "singlet", "shape": "square antiprismatic", "donors": {"carboxyl O of C₂O₄": 2, "H₂O": 6}, "free_energy_above_it_with_no_outer_waters_kJ_per_mol": {"ωB97M-V": 10.9, "PBE0-D3(BJ)": 17.2, "r²SCAN-D4": 8.8, "LC-ωPBE-D3(BJ)": 18.0}}, {"form": "[Sc(C₂O₄)(H₂O)₄]⁺", "spin": "singlet", "shape": "octahedral", "donors": {"carboxyl O of C₂O₄": 2, "H₂O": 4}, "free_energy_above_it_with_no_outer_waters_kJ_per_mol": {"ωB97M-V": 5.1, "PBE0-D3(BJ)": -0.4, "r²SCAN-D4": 7.2, "LC-ωPBE-D3(BJ)": -1.7}}], "B3LYP-D4_harmonic_wavenumbers_cm⁻¹": "25 45 66 78 93 104 120 130 142 154 165 185 188 202 206 225 231 236 247 257 263 271 296 317 334 339 363 373 391 422 490 528 530 531 540 567 591 664 779 859 908 1300 1416 1549 1566 1571 1573 1580 1687 1706 3743 3744 3751 3755 3757 3823 3825 3826 3838 3843", "B3LYP-D4_atoms_Å": "Sc 0.000 0.000 0.000; O -1.732 -1.176 -0.273; C -1.714 -2.432 0.008; O -2.649 -3.218 -0.121; C -0.332 -2.903 0.560; O 0.535 -1.954 0.599; O -0.149 -4.069 0.901; O 0.367 0.363 2.114; O -0.221 0.196 -2.164; O 0.781 2.127 -0.151; O -1.718 1.350 0.385; O 2.117 -0.261 -0.562; H 0.391 1.256 2.496; H 1.007 -0.176 2.607; H -1.109 0.217 -2.557; H 0.326 0.814 -2.675; H 1.661 2.330 0.205; H 0.742 2.558 -1.020; H -1.651 2.307 0.242; H -2.601 1.073 0.094; H 2.774 0.437 -0.712; H 2.592 -1.057 -0.276", "forms_compared_with_outer_waters": {"about": "Each is from its own search, and as DFT left it. Their free energies are by ωB97M-V and the learned potential's vibrations, and are unsure by about 10 kJ/mol. ", "forms": [{"form": "[Sc(C₂O₄)(H₂O)₅]⁺", "spin": "singlet", "shape": "capped trigonal prismatic", "donors": {"carboxyl O of C₂O₄": 2, "H₂O": 5}, "free_energy_kJ_per_mol": 0}, {"form": "[Sc(C₂O₄)(H₂O)₆]⁺", "spin": "singlet", "shape": "square antiprismatic", "donors": {"carboxyl O of C₂O₄": 2, "H₂O": 6}, "free_energy_kJ_per_mol": 19}]}, "its_clusters_with_outer_waters": [{"hydrogen_bonds_given_to_the_outer_waters": 8, "hydrogen_bonds_taken_from_them": 3, "ωB97M-V_charge_on_them_e": 0.5, "B3LYP-D4_bonds_to_the_centre_Å": {"carboxyl O of C₂O₄": [2.148, 2.175], "H₂O": [2.136, 2.14, 2.164, 2.228, 2.31]}, "ωB97M-V_chemical_potential_less_that_with_no_outer_waters_kJ_per_mol": -39.9}], "the_first_cluster's_B3LYP-D4_atoms_Å": "Sc 0.000 0.000 0.000; O -1.663 -1.258 0.620; C -1.439 -2.395 1.146; O -2.285 -3.240 1.472; C 0.075 -2.684 1.359; O 0.825 -1.743 0.945; O 0.456 -3.745 1.873; O 0.806 0.928 1.746; O -0.678 -0.638 -1.927; O 0.628 1.991 -0.987; O -1.679 1.334 0.283; O 1.979 -0.422 -0.933; H 0.586 1.847 2.058; H 1.721 0.697 2.073; H -1.644 -0.540 -2.140; H -0.169 -0.458 -2.764; H 1.569 2.206 -0.886; H 0.407 2.159 -1.945; H -1.593 2.311 0.255; H -2.516 1.119 0.780; H 2.406 0.173 -1.566; H 2.701 -0.870 -0.414; O -0.969 3.986 0.147; H -0.280 3.595 -0.428; H -1.346 4.736 -0.337; O 3.190 -3.971 1.565; H 2.216 -3.909 1.733; H 3.587 -4.138 2.433; O 0.583 -0.019 -4.208; H 1.547 -0.110 -4.158; H 0.405 0.945 -4.100; O -3.271 -0.229 -2.498; H -3.938 -0.426 -1.788; H -3.600 -0.663 -3.300; O 3.250 0.231 2.561; H 3.875 0.972 2.552; H 3.573 -0.389 1.863; O 0.114 3.381 2.602; H 0.870 3.944 2.829; H -0.274 3.783 1.792; O -2.757 2.470 -2.731; H -2.984 1.512 -2.653; H -2.698 2.781 -1.814; O -3.976 0.808 1.530; H -4.486 1.617 1.685; H -4.463 0.323 0.818; O -0.178 2.496 -3.488; H 0.058 3.352 -3.876; H -1.155 2.534 -3.288; O -5.052 -0.662 -0.506; H -5.973 -0.502 -0.765; H -5.029 -1.589 -0.135; O 3.899 -1.554 0.574; H 3.680 -2.461 0.924; H 4.803 -1.607 0.229; O -4.839 -3.119 0.544; H -3.921 -3.138 0.919; H -5.426 -3.236 1.307"}, {"species": "[Sc(C₂O₄)(OH)(H₂O)₄]", "spin": "singlet", "coordination_number": 7, "shape": "pentagonal bipyramidal", "opposite_each_other": ["H₂O and OH"], "bonds_to_the_centre": [{"donor": "carboxyl O of C₂O₄", "B3LYP-D4_lengths_Å": [2.159, 2.159], "ωB97M-V_bond_orders": [0.39, 0.4]}, {"donor": "OH", "B3LYP-D4_lengths_Å": [1.953], "ωB97M-V_bond_orders": [0.81]}, {"donor": "H₂O", "B3LYP-D4_lengths_Å": [2.258, 2.269, 2.275, 2.314], "ωB97M-V_bond_orders": [0.28, 0.28, 0.28, 0.26]}], "ωB97M-V_charges_e": {"Sc": 1.38, "C₂O₄": -1.48, "H₂O, on average": 0.16, "OH": -0.52}, "most_positive_proton": {"on": "O", "ωB97M-V_charge_e": 0.436, "B3LYP-D4_bond_length_Å": 0.97}, "ωB97M-V_levels_eV": {"highest filled": -9.802, "lowest empty": 0.486}, "ωB97M-V_dipole_D": 30.74, "ωB97M-V_SMD_solvation_energy_kJ_per_mol": -371.9, "CCSD_T1_diagnostic": 0.0165, "B3LYP-D4_zero_point_energy_kJ_per_mol": 355.4, "symmetry_number": 1, "searched": {"relaxations by the learned potential": 220, "constitutions ranked by DFT": 32, "forms that DFT began to relax": 9}, "other_forms": [{"form": "[Sc(C₂O₄)(OH)(H₂O)₃]", "spin": "singlet", "shape": "octahedral", "donors": {"carboxyl O of C₂O₄": 2, "H₂O": 3, "OH": 1}, "free_energy_above_it_with_no_outer_waters_kJ_per_mol": {"ωB97M-V": -4.7, "PBE0-D3(BJ)": -10.7, "r²SCAN-D4": -3.6, "LC-ωPBE-D3(BJ)": -11.5}}], "B3LYP-D4_harmonic_wavenumbers_cm⁻¹": "29 44 64 86 90 106 118 133 142 154 166 174 181 193 200 213 220 237 245 249 275 308 314 323 340 349 349 376 392 465 492 512 521 539 549 566 592 778 860 908 1321 1434 1543 1560 1571 1579 1671 1684 3753 3755 3758 3760 3830 3835 3836 3837 3844", "B3LYP-D4_atoms_Å": "Sc 0.000 0.000 0.000; O -0.713 -0.480 -1.981; C -0.441 -1.615 -2.507; O -0.796 -2.006 -3.622; C 0.426 -2.530 -1.583; O 0.708 -1.988 -0.458; O 0.772 -3.653 -1.959; O 0.551 -1.033 1.944; O -2.056 -0.667 0.655; O -0.229 1.573 1.681; O -1.092 1.813 -0.834; O 1.746 0.796 -0.365; H 0.596 -2.000 1.873; H 0.075 -0.838 2.767; H -2.835 -0.343 0.175; H -2.301 -0.673 1.593; H 0.505 1.616 2.314; H -1.034 1.526 2.222; H -1.711 1.637 -1.561; H -1.533 2.436 -0.235; H 1.954 1.739 -0.314", "forms_compared_with_outer_waters": {"about": "Each is from its own search, and as DFT left it. Their free energies are by ωB97M-V and the learned potential's vibrations, and are unsure by about 10 kJ/mol. ", "forms": [{"form": "[Sc(C₂O₄)(OH)(H₂O)₄]", "spin": "singlet", "shape": "pentagonal bipyramidal", "donors": {"carboxyl O of C₂O₄": 2, "H₂O": 4, "OH": 1}, "free_energy_kJ_per_mol": 0}, {"form": "[Sc(C₂O₄)(OH)(H₂O)₃]", "spin": "singlet", "shape": "octahedral", "donors": {"carboxyl O of C₂O₄": 2, "H₂O": 3, "OH": 1}, "free_energy_kJ_per_mol": 4}]}, "its_clusters_with_outer_waters": [{"hydrogen_bonds_given_to_the_outer_waters": 6, "hydrogen_bonds_taken_from_them": 6, "ωB97M-V_charge_on_them_e": 0.06, "B3LYP-D4_bonds_to_the_centre_Å": {"carboxyl O of C₂O₄": [2.163, 2.188], "OH": [2.0], "H₂O": [2.199, 2.225, 2.276, 2.328]}, "ωB97M-V_chemical_potential_less_that_with_no_outer_waters_kJ_per_mol": -22.9}], "the_first_cluster's_B3LYP-D4_atoms_Å": "Sc 0.000 0.000 0.000; O -0.787 -0.260 -1.998; C -0.701 -1.383 -2.581; O -1.287 -1.691 -3.635; C 0.212 -2.407 -1.849; O 0.603 -1.982 -0.705; O 0.492 -3.489 -2.364; O 0.725 -1.160 1.755; O -1.996 -0.683 0.619; O -0.256 1.390 1.849; O -0.920 1.985 -0.628; O 1.814 0.751 -0.379; H 0.478 -2.120 1.830; H 0.597 -0.791 2.640; H -2.809 -0.513 0.070; H -2.222 -0.523 1.564; H 0.560 1.623 2.317; H -0.855 0.976 2.519; H -1.574 2.082 -1.378; H -1.292 2.446 0.140; H 1.896 1.694 -0.614; O -2.022 -0.098 3.285; H -2.762 0.224 3.820; H -1.687 -0.919 3.733; O 3.072 -0.605 -2.418; H 3.282 -1.451 -1.993; H 2.597 -0.105 -1.708; O -1.279 -4.019 -5.152; H -1.237 -3.224 -4.574; H -1.873 -3.764 -5.872; O 0.099 -3.723 2.219; H -0.468 -4.172 1.573; H 0.997 -4.146 2.143; O 3.170 -2.760 0.011; H 2.240 -2.547 -0.233; H 3.502 -1.920 0.407; O -4.193 -0.285 -0.875; H -3.988 -0.234 -1.839; H -4.590 0.574 -0.663; O 2.614 -4.636 1.895; H 3.159 -4.485 2.682; H 2.904 -3.948 1.238; O 3.900 -0.246 0.968; H 3.123 0.186 0.509; H 3.709 -0.166 1.914; O 1.383 3.488 -1.261; H 1.495 4.182 -0.595; H 0.507 3.091 -1.066; O -1.105 -2.415 4.367; H -0.653 -2.935 3.664; H -0.441 -2.303 5.065; O -2.585 2.369 -2.675; H -3.359 2.899 -2.429; H -2.953 1.529 -3.041; O -3.504 -0.077 -3.550; H -4.134 -0.224 -4.272; H -2.729 -0.665 -3.727"}], "run_times": ["a search by a learned potential (OrbMol-v2, with a cheap continuum), with single points and forces by B3LYP-D4 in C-PCM water in PySCF, 2 runs (27 to 28 atoms): 527 to 770 s each on 16 vCPUs (AMD EPYC, Intel Xeon).", "relaxation of the likeliest forms by B3LYP-D4 in C-PCM water, in PySCF, 2 runs (24 to 25 atoms): 1,392 to 1,959 s each on 8 vCPUs (AMD EPYC, Intel Xeon).", "a search by a learned potential (OrbMol-v2, with a cheap continuum), with single points by B3LYP-D4 in C-PCM water in PySCF (3 atoms): 18 s on 8 vCPUs (AMD EPYC).", "relaxation of the likeliest forms by B3LYP-D4 in C-PCM water, in PySCF (3 atoms): 17 s on 4 vCPUs (AMD EPYC).", "vibrations by B3LYP-D4 in C-PCM water, in PySCF (3 atoms): 5 s on 4 vCPUs (AMD EPYC).", "def2-TZVPD single points in PySCF, in four functionals in SMD water, and in ωB97M-V also in C-PCM and a vacuum, 8 runs (3 to 24 atoms): 11 to 1,009 s each on 4 vCPUs (AMD EPYC).", "def2-TZVPD single points in PySCF, in four functionals in SMD water, and in ωB97M-V also in C-PCM and a vacuum (25 atoms): 809 s on 8 vCPUs (AMD EPYC).", "vibrations by B3LYP-D4 in C-PCM water, in PySCF, 5 runs (18 to 25 atoms): 381 to 894 s each on 16 vCPUs (AMD EPYC).", "a search of outer waters by a learned potential (OrbMol-v2, with a cheap continuum), 4 runs (54 to 61 atoms): 1,026 to 1,556 s each on 32 vCPUs (AMD EPYC).", "relaxation with outer waters by B3LYP-D4 in C-PCM water, in PySCF, 3 runs (54 to 58 atoms): 1,121 to 2,320 s each on 16 vCPUs (AMD EPYC).", "def2-TZVPD single points in PySCF, in three functionals in SMD water, 4 runs (54 to 61 atoms): 819 to 1,253 s each on 32 vCPUs (AMD EPYC, Intel Xeon).", "relaxation with outer waters by B3LYP-D4 in C-PCM water, in PySCF (61 atoms): 1,125 s on 32 vCPUs (AMD EPYC).", "vibrations with outer waters by B3LYP-D4 in C-PCM water, in PySCF, 6 runs (57 to 58 atoms): 2,086 to 3,234 s each on 32 vCPUs (AMD EPYC, Intel Xeon).", "a search for forms with more bound waters by a learned potential (OrbMol-v2, with a cheap continuum), with single points by B3LYP-D4 in C-PCM water in PySCF (24 atoms): 143 s on 8 vCPUs (AMD EPYC)."]}